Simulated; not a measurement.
{"material": "amorphous Sc₀.₆Ga₀.₄O₁.₅ on GaN", "family": "amorphous insulators on GaN and silicon carbide", "design": {"channel": "GaN", "host": "Sc", "guest": "Ga", "share": 0.4, "nitrogen": 0}, "what": "one cell of amorphous Sc₀.₆Ga₀.₄O₁.₅", "formula": "Ga18Sc28O69", "method": "Quenched from the melt with the learned potential PET-MAD, which also gave the vibrations, and relaxed with its cell in r²SCAN (our DFT code). The gap with vibrations is from one snapshot, so its difference from the gap at rest is noisy. A gap is at Γ. It passes over one filled level for every 20 anions, and up to as many empty ones that are spread over fewer than ten atoms. The optical permittivity is from r²SCAN in VASP.", "check_against_measurements": {"summary": "Barriers for holes were compared with 18 photoemission values from three groups, mostly of simple oxides on GaN. A change of insulator within one group's values was 0.63 eV off, against 1.03 eV for predicting no change, but among the metal oxides alone it was hardly better than predicting no change. Barriers for electrons failed the same check (1.6 eV off, no better than no change), and oxynitrides, the interface's own dipole and the other properties are unchecked.", "properties": {"barrier for holes": {"bar": "missed, with an error in a change of 0.63 eV, where 0.5 was allowed and predicting no change gives 1.03", "least_change_taken_as_resolved": "0.65 eV"}}, "failed": {"barrier for electrons": "an error in a change of 1.63 eV, against a bar of 0.50 and 1.60 for predicting no change"}}, "known_limit": "Against 12 measured cases on GaN and SiC, ten of this method's conduction edges were within about 0.8 eV, as often high as low. MgO's was about 3 eV too low, and that of an oxide of Al and Ti 1.5 eV too high. So a change in the barrier for electrons between insulators was no better than predicting none.", "caveats": ["By our own rule, a cell is partly crystallised if its cations' strongest Bragg peak is over half a perfect crystal's. Glassy ones have 0.15 to 0.4 of it, and some lie between.", "The hybrid's gaps of these glasses can miss those of real films by about 2 eV either way. Silica's is 9.9 eV against a measured 8.9 (Afanas'ev and Stesmans, 2000), and MgO's barriers on GaN are 2.3 eV for holes and 0.1 for electrons, against a measured 1.2 and 2.8 (Supardan and colleagues, 2019)."], "quench_ps": 14.4, "partly_crystallised": false, "density_g_cm3": 3.893, "optical_permittivity_zz": 3.629, "gap_ev": {"r2scan": 3.793, "hse06": 4.874, "dielectric_dependent_pbe0": 5.861, "dielectric_dependent_pbe0_with_vibrations": 5.53}, "cations": {"Ga": {"anions_around": 4.111, "median_bond_angstrom": 1.855}, "Sc": {"anions_around": 5.893, "median_bond_angstrom": 2.11}}, "largest_force_left_ev_angstrom": 0.048, "structure_from_learned_potential": {"lattice_angstrom": [[11.582, 0.0, 0.0], [0.0, 11.582, 0.0], [0.0, 0.0, 11.582]], "sites_fractional": [["Ga", 0.2093, 0.7659, 0.3365], ["O", 0.7924, 0.0575, 0.2198], ["O", 0.4226, 0.4798, 0.7565], ["O", 0.7365, 0.6032, 0.6078], ["O", 0.9083, 0.2138, 0.0554], ["O", 0.8892, 0.9766, 0.9084], ["Ga", 0.4906, 0.1484, 0.5647], ["Ga", 0.3844, 0.746, 0.5307], ["O", 0.5315, 0.6974, 0.5785], ["Sc", 0.2473, 0.0858, 0.9101], ["O", 0.3445, 0.1671, 0.4916], ["O", 0.7978, 0.6385, 0.1692], ["Sc", 0.8979, 0.591, 0.5315], ["Sc", 0.2496, 0.2004, 0.6508], ["Sc", 0.096, 0.8985, 0.1348], ["O", 0.8357, 0.3133, 0.8579], ["O", 0.1557, 0.4989, 0.7801], ["Sc", 0.1347, 0.4673, 0.1897], ["O", 0.3428, 0.6913, 0.3874], ["O", 0.6669, 0.8587, 0.2972], ["Sc", 0.9726, 0.6714, 0.221], ["Ga", 0.3524, 0.345, 0.1329], ["O", 0.7024, 0.3481, 0.6689], ["O", 0.9271, 0.9988, 0.4454], ["Ga", 0.303, 0.2923, 0.402], ["Sc", 0.6482, 0.719, 0.7227], ["O", 0.6497, 0.5998, 0.3405], ["O", 0.4089, 0.0244, 0.9311], ["O", 0.1805, 0.9191, 0.969], ["O", 0.9273, 0.5108, 0.6966], ["O", 0.2849, 0.6269, 0.5916], ["O", 0.6495, 0.0039, 0.9297], ["O", 0.3863, 0.7934, 0.0027], ["O", 0.8358, 0.4498, 0.4356], ["Sc", 0.0917, 0.1807, 0.1142], ["Sc", 0.1951, 0.9387, 0.61], ["O", 0.3153, 0.403, 0.5211], ["O", 0.317, 0.5021, 0.1383], ["O", 0.4397, 0.2832, 0.0201], ["Ga", 0.0614, 0.4393, 0.6641], ["Ga", 0.9257, 0.0693, 0.3059], ["O", 0.7798, 0.8473, 0.7223], ["Sc", 0.9207, 0.145, 0.8975], ["O", 0.2807, 0.2606, 0.8402], ["O", 0.5476, 0.0466, 0.666], ["O", 0.1504, 0.6083, 0.3064], ["Sc", 0.7796, 0.4796, 0.7649], ["Ga", 0.9433, 0.8219, 0.7185], ["O", 0.065, 0.4145, 0.9738], ["O", 0.9041, 0.6828, 0.3821], ["Ga", 0.2614, 0.8083, 0.8962], ["Sc", 0.9668, 0.1, 0.5852], ["Sc", 0.4333, 0.9406, 0.7294], ["Sc", 0.5682, 0.8392, 0.9789], ["O", 0.8731, 0.5464, 0.9346], ["Ga", 0.6629, 0.718, 0.2323], ["O", 0.1013, 0.618, 0.0903], ["O", 0.9667, 0.7361, 0.5914], ["Sc", 0.7318, 0.32, 0.4977], ["Sc", 0.7829, 0.2333, 0.1844], ["Ga", 0.7497, 0.9739, 0.8129], ["O", 0.0445, 0.0419, 0.2057], ["Sc", 0.2842, 0.6607, 0.0921], ["O", 0.5655, 0.4419, 0.5081], ["O", 0.0574, 0.8159, 0.2843], ["O", 0.9569, 0.8082, 0.0979], ["O", 0.603, 0.1567, 0.181], ["O", 0.2844, 0.8024, 0.7454], ["O", 0.0227, 0.9521, 0.6762], ["O", 0.8957, 0.2464, 0.5158], ["O", 0.258, 0.8218, 0.1871], ["O", 0.4408, 0.266, 0.6716], ["O", 0.988, 0.7491, 0.8537], ["O", 0.9636, 0.467, 0.2369], ["O", 0.1695, 0.3675, 0.3542], ["O", 0.2783, 0.0499, 0.7334], ["Sc", 0.9842, 0.8291, 0.4447], ["O", 0.1589, 0.8383, 0.4748], ["Sc", 0.3517, 0.9433, 0.0935], ["Sc", 0.0553, 0.5903, 0.9188], ["Sc", 0.7216, 0.6183, 0.0025], ["O", 0.1972, 0.3087, 0.137], ["O", 0.5255, 0.9592, 0.1169], ["Sc", 0.2237, 0.5404, 0.4508], ["Sc", 0.2962, 0.6035, 0.756], ["O", 0.1343, 0.1072, 0.5598], ["O", 0.4118, 0.302, 0.2814], ["O", 0.758, 0.4002, 0.1118], ["O", 0.5915, 0.2309, 0.8701], ["O", 0.2445, 0.0826, 0.0936], ["O", 0.9377, 0.23, 0.2831], ["O", 0.8111, 0.1101, 0.7432], ["O", 0.0887, 0.1724, 0.9265], ["Ga", 0.6177, 0.5915, 0.4949], ["Ga", 0.8928, 0.8261, 0.9601], ["O", 0.5857, 0.6966, 0.0926], ["O", 0.6615, 0.5851, 0.8365], ["Sc", 0.4441, 0.3246, 0.8455], ["O", 0.6978, 0.3289, 0.3137], ["Ga", 0.5596, 0.2486, 0.3079], ["O", 0.062, 0.4884, 0.5141], ["Ga", 0.1379, 0.3274, 0.8636], ["Ga", 0.4492, 0.416, 0.609], ["Sc", 0.8907, 0.3899, 0.0057], ["Ga", 0.6497, 0.9899, 0.2173], ["O", 0.3709, 0.8983, 0.5693], ["O", 0.0906, 0.2888, 0.709], ["O", 0.7412, 0.7813, 0.9524], ["O", 0.5945, 0.1942, 0.4546], ["Ga", 0.7149, 0.2341, 0.7747], ["Sc", 0.7799, 0.4896, 0.2688], ["O", 0.5363, 0.82, 0.8061], ["Sc", 0.5404, 0.1211, 0.0013], ["Sc", 0.9857, 0.3556, 0.3974], ["O", 0.2333, 0.6509, 0.9207]]}, "structure_after_r2scan": {"lattice_angstrom": [[11.439, 0.082, -0.058], [0.082, 11.559, -0.002], [-0.058, -0.002, 11.672]], "sites_fractional": [["Ga", 0.2088, 0.7648, 0.3351], ["O", 0.7979, 0.0535, 0.2182], ["O", 0.4228, 0.4795, 0.7563], ["O", 0.7353, 0.604, 0.6068], ["O", 0.9097, 0.2126, 0.0559], ["O", 0.8875, 0.9767, 0.906], ["Ga", 0.4965, 0.1461, 0.5675], ["Ga", 0.3796, 0.7468, 0.533], ["O", 0.527, 0.6951, 0.5823], ["Sc", 0.2486, 0.0861, 0.9069], ["O", 0.3486, 0.166, 0.4932], ["O", 0.7932, 0.6377, 0.1701], ["Sc", 0.8967, 0.5924, 0.532], ["Sc", 0.2506, 0.2013, 0.6491], ["Sc", 0.0905, 0.8926, 0.1328], ["O", 0.8364, 0.3145, 0.8599], ["O", 0.1575, 0.4982, 0.7812], ["Sc", 0.137, 0.4691, 0.1925], ["O", 0.3435, 0.6901, 0.3905], ["O", 0.6617, 0.859, 0.296], ["Sc", 0.9685, 0.6703, 0.2206], ["Ga", 0.3542, 0.3428, 0.1339], ["O", 0.7028, 0.3505, 0.6695], ["O", 0.9298, 0.0005, 0.4435], ["Ga", 0.3059, 0.2924, 0.4043], ["Sc", 0.6476, 0.7172, 0.7235], ["O", 0.6459, 0.6012, 0.3412], ["O", 0.4108, 0.0194, 0.927], ["O", 0.1781, 0.9218, 0.9728], ["O", 0.9283, 0.5139, 0.6975], ["O", 0.2796, 0.6287, 0.5934], ["O", 0.6484, 0.0026, 0.9258], ["O", 0.3833, 0.7948, 0.0008], ["O", 0.8356, 0.452, 0.434], ["Sc", 0.0968, 0.1794, 0.1115], ["Sc", 0.1944, 0.9402, 0.6086], ["O", 0.3168, 0.4017, 0.5242], ["O", 0.3202, 0.5013, 0.1375], ["O", 0.4408, 0.2827, 0.0199], ["Ga", 0.0632, 0.4407, 0.6641], ["Ga", 0.9329, 0.0687, 0.3042], ["O", 0.7784, 0.8478, 0.7223], ["Sc", 0.9197, 0.1449, 0.8982], ["O", 0.2826, 0.259, 0.8384], ["O", 0.5536, 0.0429, 0.6692], ["O", 0.1492, 0.6078, 0.309], ["Sc", 0.7824, 0.4787, 0.7679], ["Ga", 0.9441, 0.8235, 0.7176], ["O", 0.0673, 0.4136, 0.973], ["O", 0.9028, 0.6827, 0.3819], ["Ga", 0.255, 0.8095, 0.896], ["Sc", 0.9654, 0.1014, 0.5843], ["Sc", 0.433, 0.9416, 0.732], ["Sc", 0.5658, 0.8402, 0.976], ["O", 0.873, 0.5465, 0.9379], ["Ga", 0.657, 0.7179, 0.2323], ["O", 0.1029, 0.6184, 0.0917], ["O", 0.966, 0.7385, 0.5905], ["Sc", 0.7324, 0.3237, 0.4981], ["Sc", 0.7845, 0.2315, 0.1849], ["Ga", 0.7457, 0.978, 0.8063], ["O", 0.0524, 0.041, 0.2042], ["Sc", 0.2873, 0.6608, 0.0902], ["O", 0.566, 0.4424, 0.5073], ["O", 0.054, 0.8153, 0.2826], ["O", 0.9499, 0.8054, 0.0954], ["O", 0.6044, 0.1552, 0.1837], ["O", 0.2785, 0.8055, 0.7464], ["O", 0.0223, 0.9539, 0.6761], ["O", 0.8983, 0.2502, 0.5153], ["O", 0.258, 0.8196, 0.1873], ["O", 0.4467, 0.2645, 0.6733], ["O", 0.988, 0.749, 0.8527], ["O", 0.9626, 0.468, 0.235], ["O", 0.171, 0.3691, 0.3563], ["O", 0.2781, 0.0507, 0.732], ["Sc", 0.982, 0.8283, 0.4434], ["O", 0.1591, 0.8378, 0.4729], ["Sc", 0.35, 0.9433, 0.0937], ["Sc", 0.0554, 0.5892, 0.9207], ["Sc", 0.7172, 0.6156, 0.0034], ["O", 0.1976, 0.3094, 0.1413], ["O", 0.527, 0.9608, 0.1134], ["Sc", 0.2233, 0.5405, 0.4534], ["Sc", 0.2957, 0.6057, 0.7562], ["O", 0.1345, 0.1087, 0.5584], ["O", 0.4126, 0.2995, 0.283], ["O", 0.7567, 0.3997, 0.1124], ["O", 0.5942, 0.231, 0.8723], ["O", 0.2532, 0.0894, 0.0876], ["O", 0.9392, 0.2297, 0.2838], ["O", 0.8119, 0.1126, 0.7407], ["O", 0.089, 0.1736, 0.9245], ["Ga", 0.6145, 0.5931, 0.4944], ["Ga", 0.8885, 0.8257, 0.9563], ["O", 0.5804, 0.6963, 0.0921], ["O", 0.6606, 0.5832, 0.8364], ["Sc", 0.4453, 0.325, 0.846], ["O", 0.6994, 0.3276, 0.3145], ["Ga", 0.5622, 0.2457, 0.3114], ["O", 0.0617, 0.4889, 0.5153], ["Ga", 0.138, 0.3278, 0.8612], ["Ga", 0.4533, 0.4147, 0.6113], ["Sc", 0.8922, 0.3897, 0.0096], ["Ga", 0.6518, 0.9904, 0.2161], ["O", 0.3708, 0.8993, 0.5716], ["O", 0.0909, 0.2894, 0.7079], ["O", 0.7374, 0.7775, 0.9507], ["O", 0.5993, 0.1934, 0.4579], ["Ga", 0.7144, 0.2367, 0.7741], ["Sc", 0.777, 0.4891, 0.2688], ["O", 0.5329, 0.8165, 0.8059], ["Sc", 0.5392, 0.1194, 0.001], ["Sc", 0.9868, 0.3566, 0.3972], ["O", 0.2324, 0.6513, 0.9204]]}, "run_times": ["r²SCAN and HSE06 on the channel's crystal in our DFT code (4 atoms): 11 s on 16 vCPUs (Intel Xeon).", "melt, quench and vibrations of the glass with PET-MAD, 6 runs (115 atoms): 1,354 to 2,599 s each on 4 vCPUs (AMD EPYC, Intel Xeon).", "r²SCAN relaxation of the glass in our DFT code, 6 runs (115 atoms): 100 to 635 s each on 16 vCPUs (AMD EPYC, Intel Xeon).", "levels of the glass in our DFT code, once with HSE06 and twice with dielectric-dependent PBE0, 6 runs (115 atoms): 388 to 642 s each on 16 vCPUs (AMD EPYC).", "melt and quench of the insulator on the channel with PET-MAD, 10 runs (297 atoms): 1,052 to 3,020 s each on 16 vCPUs (AMD EPYC, Intel Xeon).", "r²SCAN relaxation of the stack in our DFT code, 10 runs (387 atoms): 368 to 749 s each on 16 vCPUs (AMD EPYC, Intel Xeon)."]}